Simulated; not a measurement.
{"formula": "SrCa2BN3", "space_group": "P4/mmm", "property": "relaxed structure and formation energy", "method": {"name": "r²SCAN", "program": "dft", "known_error": "On compounds other than oxides and halides in our tests, it missed measured formation enthalpies by 0.06 eV per atom and volumes by 1.6% on average. Its competing phases and elements may have used any of our builds. Put on one zero, their energies agreed within 0.13 meV per atom in nine of ten, but about one magnetic run in fifty ended in another state."}, "notes": ["A learned potential took the relaxation's first steps, and DFT finished it. No distortion of lower symmetry was looked for, except any that an order of spins or orbitals brings, so the crystal may be unstable against one.", "The hull is built from a list of measured and predicted phases of these elements, in the same method. Most of those were relaxed by a learned potential and then loosely by DFT, which in a few left the potential's cell as it was.", "A label such as N1 counts that element's sites, in the structure's order.", "The formation energy is relative to fcc Sr (ferromagnetic in r²SCAN, unlike the real metal; the moments lower that metal by about 8 meV per Sr atom), fcc Ca, α-rhombohedral B and N₂ molecules.", "Our list of phases has no other structure of this formula, so none was compared."], "caution": "Some of these results are doubtful; see the notes after them.", "values": {"formation_energy_eV_per_atom": -1.171, "energy_above_hull_meV_per_atom": 44, "cohesive_energy_eV_per_atom": 4.96, "band_gap_eV": 0.49, "gap_is_direct": false, "least_direct_gap_eV": 0.5, "density_g_per_cm3": 3.31, "volume_Å3_per_atom": 15.81, "magnetic_order": "none", "dimensions_of_bonding": 3, "is_polar": false, "nearest_neighbours_Å": {"B–N": 1.35, "Ca–N": 2.27, "Sr–N": 2.6}, "neighbours": {"Sr": "6 N (4 at 2.60 and 2 at 2.74 Å) [SrN₆ octahedron]", "Ca": "5 N (1 at 2.27 and 4 at 2.64 Å) [CaN₅ square pyramid]", "B": "2 N at 1.35 Å (180° apart)", "N1": "2 Ca at 2.27 Å (180° apart) and 4 Sr at 2.60 Å", "N2": "1 B at 1.35 Å, 4 Ca at 2.64 Å and 1 Sr at 2.74 Å"}, "shortest_distances_of_other_pairs_Å": {"Sr–Ca": 3.45, "Ca–Ca": 3.64, "Sr–Sr": 3.68}, "lowest_mixture_of_other_formulas": [{"formula": "Ca3BN3", "space_group": "P4/mmm", "share_of_atoms": 0.667, "formation_energy_eV_per_atom": -1.268, "structure_is_from": "the Materials Project"}, {"formula": "Sr3BN3", "space_group": "P4/mmm", "share_of_atoms": 0.333, "formation_energy_eV_per_atom": -1.109, "structure_is_by_analogy": true}], "energy_above_that_mixture_meV_per_atom": 44}, "structure": {"cell": {"a": 3.679, "c": 8.175}, "sites": [["Sr", "1a", 0, 0, 0], ["Ca", "2h", 0.5, 0.5, 0.2771], ["B", "1b", 0, 0, 0.5], ["N", "1c", 0.5, 0.5, 0], ["N", "2g", 0, 0, 0.3351]], "relaxed_in": "r²SCAN", "before_relaxation": {"source": "a calculated one, made by putting other elements into a structure from the Materials Project or the Crystallography Open Database and relaxing it with the learned potential PET-OMat", "space_group": "P4/mmm", "cell": {"a": 3.715, "c": 8.163}, "sites": [["Sr", "1a", 0, 0, 0], ["Ca", "2h", 0.5, 0.5, 0.2773], ["B", "1b", 0, 0, 0.5], ["N", "1c", 0.5, 0.5, 0], ["N", "2g", 0, 0, 0.3337]]}}, "notes_on_the_results": {"notes": ["With a gap as narrow as this crystal's, r²SCAN can put the wrong valley lowest, as it does in Ge.", "Through its 6 N, Sr shares edges with 4 Sr and 8 Ca, and corners with 4 Sr (Sr–N–Sr 180°). Through its 5 N, Ca shares edges with 4 Sr and 4 Ca, and corners with 5 Ca (Ca–N–Ca 159 to 180°). That count leaves out B.", "No moments survive from a start with parallel spins.", "The band gap is indirect, from Z to Γ. The least direct gap lies at Γ.", "In r²SCAN, a gap as narrow as this crystal's is often half the real one, or less."]}, "run_times": {"relaxation_and_ground_state": ["r²SCAN single point, 2 runs (7 atoms): 8 s (72 k-points, spin-polarised) and 9 s (384 k-points) on 4 vCPUs (AMD EPYC).", "r²SCAN relaxation (7 atoms, 192 k-points, 4 steps): 11 s on 4 vCPUs (AMD EPYC).", "r²SCAN single point with band energies, 2 runs (7 atoms, 196 k-points): 8 s (bands at 6 k-points) and 15 s (bands at 122 k-points) on 4 vCPUs (AMD EPYC).", "Together these used 3.4 vCPU-minutes."]}}